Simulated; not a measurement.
{"formula": "YAl3C3", "space_group": "P6_3/mmc", "property": "surface energy and band edges", "of": {"face": "(1 0 -1 1)", "termination": "half a plane of Y, with AlC at 0.23 Å beneath it as cut"}, "method": {"name": "r²SCAN on a slab, with HSE06 for the band edges that are marked so", "program": "dft", "known_error": "In our tests on ten faces, ionisation energies were on average 0.4 eV off in HSE06 and 0.8 in r²SCAN, and up to 1.1 and 1.7 too low (MgO), and seven faces' affinities 0.3 and 0.4 eV off on average, and up to 0.9 and 1.2; the surface energy is untested."}, "notes": ["Those differ slightly, which adds to the error of any difference between the runs, and can by itself fail a check.", "The band edges given are the crystal's own.", "The surface stress is rough: in our test on one face of a metal, it went from 0.8 to 1.9 N/m with the mesh and the thickness.", "The cut leaves half of one plane on each side, and a face that ends in a whole plane can have very different values.", "The cut breaks 13.3 Al–C (1.97 to 2.10 Å) and 8.3 Y–C (2.55 Å) bonds per nm², besides 3.3 Al–C (2.70 Å) contacts, for the two new faces together.", "The slab is bare and stoichiometric. A learned potential (PET-OMat) chose its cut and starting positions, from which r²SCAN relaxed it, with its middle held. A reconstruction may have been missed.", "The remaining notes are on the crystal's structure and ground state.", "In an intermetallic compound, boride, carbide or silicide of a transition metal, the gap in r²SCAN can be too wide as well as too narrow."], "caution": "Some of these results are doubtful; see the notes after them.", "values": {"surface_energy_J_per_m2": 2.76, "ionisation_energy_eV": 3.67, "electron_affinity_eV": 3.45, "ionisation_energy_hse06_eV": 3.85, "electron_affinity_hse06_eV": 3.25, "work_function_eV": 3.47, "gap_at_face_eV": 0.0, "tensile_surface_stress_averaged_over_directions_N_per_m": -0.8, "outer_atoms_move_out_from_slab_middle_A": {"Y": 0.05}}, "structure": {"cell": {"a": 3.421, "c": 17.275}, "sites": [["Y", "2a", 0, 0, 0], ["Al", "2c", "1/3", "2/3", 0.25], ["Al", "4f", "1/3", "2/3", 0.6342], ["C", "2d", "1/3", "2/3", 0.75], ["C", "4f", "1/3", "2/3", 0.0935]], "relaxed_in": "r²SCAN", "starting_structure": "a calculated one from the Materials Project", "slab": {"atoms": 168, "thickness_A": 17.5, "surface_cell": {"a": 6.84, "b": 17.61, "gamma": 84.4}}}, "ground_state": {"method": "r²SCAN", "program": "dft", "energy_above_hull_meV_per_atom": 0, "magnetic_order": "none"}, "notes_on_the_results": {"notes": ["Relaxing forms new Al–C bonds of 1.97 Å in place of severed ones.", "The face has states of its own at the Fermi level. Moments or a larger reconstruction could open a gap and lower the energy.", "HSE06 was run on a mesh that is coarse for a slab with no gap, so its band edges are less sure.", "Another cut of this face, which the learned potential puts about as low or lower, wasn't calculated to the end or failed a check."]}, "run_times": {"this_property": ["The learned potential PET-OMat, first guess at the structure, which DFT may not use (14 atoms): 12 s on 4 vCPUs (AMD EPYC).", "The learned potential PET-OMat, screening and relaxations of candidate slabs, 4 runs: from 3.9 min (at most 128 atoms, 1 face) to 11 min (at most 128 atoms, 13 faces) on 16 vCPUs (AMD EPYC), summing to 25 min.", "r²SCAN single point, 5 runs: from 6 s (14 atoms, 162 k-points) to 36 s (28 atoms, 81 k-points, cell with vacuum) on 4 vCPUs (AMD EPYC), summing to 1.7 min.", "r²SCAN single point, 12 runs: from 7 s (14 atoms, 1,024 k-points) to 3.5 min (168 atoms, 32 k-points, cell with vacuum) on 16 vCPUs (AMD EPYC), summing to 14 min.", "r²SCAN relaxation in a fixed cell, 8 runs (cell with vacuum): from 13 s (28 atoms, 28 k-points, 6 steps) to 4.6 min (168 atoms, 18 k-points, 9 steps) on 16 vCPUs (AMD EPYC), summing to 12 min.", "r²SCAN single point with band energies (84 atoms, 18 k-points, bands at 23 k-points, cell with vacuum): 62 s on 16 vCPUs (AMD EPYC).", "r²SCAN single point with band energies, 2 runs (14 atoms, bands at 1 k-point): 6 s (128 k-points) and 6 s (162 k-points) on 4 vCPUs (AMD EPYC).", "HSE06 single point (14 atoms, 128 k-points): 18 s on 16 vCPUs (AMD EPYC).", "HSE06 single point, 2 runs (cell with vacuum): 4.9 min (28 atoms, 24 k-points) and 6.3 min (56 atoms, 5 k-points) on 16 vCPUs (AMD EPYC).", "HSE06 single point (112 atoms, 6 k-points, cell with vacuum): 2.6 h on 32 vCPUs (AMD EPYC).", "r²SCAN single point, 2 runs (160 k-points, cell with vacuum): 32 s (28 atoms) and 1.7 min (56 atoms) on 16 vCPUs (AMD EPYC).", "r²SCAN single point (28 atoms, 24 k-points, cell with vacuum): 29 s on 4 vCPUs (AMD EPYC).", "r²SCAN single point with band energies (56 atoms, 160 k-points, bands at 37 k-points, cell with vacuum): 2.3 min on 16 vCPUs (AMD EPYC).", "Together these used 103 vCPU-hours.", "These runs were for 5 cuts of its faces together."]}}